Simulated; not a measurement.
{"formula": "Ho5Tl3", "space_group": "P6_3/mcm", "property": "plasma frequency and Fermi velocity", "method": {"name": "r²SCAN", "program": "Our DFT code and BoltzTraP2 26.3.1", "known_error": "In our tests on 28 metals, its plasma frequencies missed the measured ones by 13% in the median and were mostly too high, most of all in the magnets Fe and FeSn, at 1.7 and 2.6 times the measured."}, "notes": ["BoltzTraP2 interpolated the bands from 297 irreducible k-points. The sums over the Fermi surface are at 300 K, without spin–orbit coupling. The plasma frequency is Drude's, unscreened. All electrons are taken to have one mean free path λ, which isn't calculated. Correlations that make electrons heavier are left out.", "The remaining notes are on the crystal's structure and ground state.", "Ho is calculated as trivalent, with its 4f electrons held in the core, so their moment and levels are left out. Its PAW file is pslibrary's, regenerated with an added f projector that was set by agreement with VASP.", "The ground state's values with spin–orbit coupling are our DFT code's without it, plus the changes that VASP finds in r²SCAN, since our DFT code can't add it with our PAW files that hold 4f electrons in the core."], "caution": "The crystal's structure or ground state is in some doubt; see the notes after the results.", "structure": {"cell": {"a": 8.916, "c": 6.593}, "sites": [["Ho", "4d", "1/3", "2/3", 0], ["Ho", "6g", 0.2365, 0, 0.25], ["Tl", "6g", 0.5979, 0, 0.25]], "relaxed_in": "r²SCAN", "starting_structure": "a calculated one from the Materials Project"}, "values": {"plasma_frequency_eV": 1.79, "rms_fermi_velocity_1e5_m_per_s": 1.87, "resistivity_times_mean_free_path_1e-16_ohm_m2": 33.0, "lowest_plasma_frequency_eV": 1.68, "highest_plasma_frequency_eV": 1.98, "resistivity_times_mean_free_path_along_best_axis_1e-16_ohm_m2": 27.3, "resistivity_times_mean_free_path_along_worst_axis_1e-16_ohm_m2": 36.9}, "ground_state": {"method": "r²SCAN", "program": "our DFT code", "energy_above_hull_meV_per_atom": 12, "magnetic_order_without_4f_moments": "none"}, "notes_on_the_results": {"notes": ["The plasma frequency is 1.68 eV in the ab plane and 1.98 along c, with a root mean square of 1.79. On their own k-mesh, these sums have 0.99 states per eV and atom at the Fermi level.", "The resistivity times λ is 36.9 × 10⁻¹⁶ Ω m² in the ab plane and 27.3 along c, with a harmonic mean of 33.0.", "The remaining notes are on the crystal's structure and ground state.", "Only estimates put some other structures of this formula higher, so one may still be lower. They rest on stored DFT results in VASP's r²SCAN, shifted by a fit to the scale of our DFT code's r²SCAN. Only the shift depends on structures that a learned potential relaxed.", "Its lanthanide's own metal may have a lower magnetic order or stacking than we have counted, which could raise the energy above the hull slightly.", "In r²SCAN the crystal came out without moments, but a metal with much Ho can have a lower state with weak 5d moments, as the element has. Its formation energy, and any height above the hull, would then be slightly too high."]}, "run_times": {"this_property": ["Our DFT code, r²SCAN single point with band energies, 7 runs (16 atoms, 150 k-points): from 11 s (bands at 24 k-points) to 34 s (bands at 320 k-points) on 16 vCPUs (AMD EPYC), summing to 2.8 min.", "BoltzTraP2, band interpolation and Boltzmann transport, 4 runs (16 atoms, 10 bands): from 3 s (60 irreducible k-points) to 5 s (297 irreducible k-points) on 4 vCPUs (AMD EPYC), summing to 16 s.", "Together these used 46 vCPU-minutes."]}}